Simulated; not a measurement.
{"formula": "Ba2InGa3Sn4", "space_group": "P-4m2", "property": "relaxed structure and formation energy", "method": {"name": "r²SCAN", "program": "dft", "known_error": "On alloys and other crystals with few anions or none in our tests, it missed measured formation enthalpies by 0.05 eV per atom and volumes by 1.5% on average. Its competing phases and elements may have used any of our builds. Put on one zero, their energies agreed within 0.13 meV per atom in nine of ten, but about one magnetic run in fifty ended in another state."}, "notes": ["A learned potential took the relaxation's first steps, and DFT finished it. No distortion of lower symmetry was looked for, except any that an order of spins or orbitals brings, so the crystal may be unstable against one.", "The values with spin–orbit coupling rest on a further run, with no atom moved. All the others leave it out.", "The hull is built from a list of measured and predicted phases of these elements, in the same method. Most of those were relaxed by a learned potential and then loosely by DFT, which in a few left the potential's cell as it was.", "The states at the Fermi level are averaged over about 0.1 eV.", "A label such as Ga1 counts that element's sites, in the structure's order.", "Our list of phases has no other structure of this formula, so none was compared.", "r²SCAN puts grey tin, the reference for Sn, about 0.1 eV per atom too far below white tin, the metal (against the real difference in Mehl et al., arXiv:2010.07168). So a metal's formation energy can be about 0.1 eV too high for each Sn atom, as our fit to measured intermetallics also finds, with a wide scatter. That changes its energy above the hull only where elemental Sn is a competing phase."], "values": {"formation_energy_eV_per_atom": -0.423, "energy_above_hull_meV_per_atom": 41, "cohesive_energy_eV_per_atom": 3.23, "band_gap_eV": 0.0, "states_at_fermi_level_per_eV_per_atom": 0.34, "unenhanced_sommerfeld_coefficient_mJ_per_K2_per_mol_of_atoms": 0.81, "density_g_per_cm3": 6.29, "volume_Å3_per_atom": 28.34, "magnetic_order": "none", "formation_energy_with_spin_orbit_eV_per_atom": -0.424, "band_gap_with_spin_orbit_eV": 0.0, "states_at_fermi_level_with_spin_orbit_per_eV_per_atom": 0.32, "dimensions_of_bonding": 3, "is_polar": false, "nearest_neighbours_Å": {"Ga–Sn": 2.72, "In–Sn": 2.93, "Ba–Sn": 3.69}, "neighbours": {"Ba": "9 Sn (4 at 3.69, 4 at 3.88 and 1 at 4.04 Å), 2 In at 3.71 Å and 7 Ga (2 at 3.71, 1 at 3.82 and 4 at 3.93 Å)", "In": "4 Sn at 2.93 Å, 4 Ga at 3.66 Å and 4 Ba at 3.71 Å", "Ga1": "4 Sn at 2.93 Å, 4 In at 3.66 Å and 4 Ba at 3.71 Å", "Ga2": "5 Sn (1 at 2.72 and 4 at 2.85 Å) and 5 Ba (1 at 3.82 and 4 at 3.93 Å)", "Sn1 and Sn2": "4 Ga at 2.85 Å, 4 Sn at 3.66 Å and 4 Ba at 3.69 Å", "Sn3": "3 Ga (1 at 2.72 and 2 at 2.93 Å), 2 In at 2.93 Å and 5 Ba (4 at 3.88 and 1 at 4.04 Å)"}, "lowest_mixture_of_other_formulas": [{"formula": "BaGa4", "space_group": "I4/mmm", "share_of_atoms": 0.375, "formation_energy_eV_per_atom": -0.509, "structure_is_from": "the Materials Project"}, {"formula": "BaSn2", "space_group": "P-3m1", "share_of_atoms": 0.3, "formation_energy_eV_per_atom": -0.696, "structure_is_from": "the Materials Project"}, {"formula": "Sn", "share_of_atoms": 0.2}, {"formula": "BaIn4", "space_group": "I4/mmm", "share_of_atoms": 0.125, "formation_energy_eV_per_atom": -0.513, "structure_is_from": "the Materials Project"}], "energy_above_that_mixture_meV_per_atom": 41}, "structure": {"cell": {"a": 5.174, "c": 10.588}, "sites": [["Ba", "2g", 0, 0.5, 0.2515], ["In", "1a", 0, 0, 0], ["Ga", "1b", 0.5, 0.5, 0], ["Ga", "2g", 0, 0.5, 0.6123], ["Sn", "1c", 0.5, 0.5, 0.5], ["Sn", "1d", 0, 0, 0.5], ["Sn", "2g", 0, 0.5, 0.8695]], "relaxed_in": "r²SCAN", "before_relaxation": {"source": "a calculated one from the Alexandria database", "space_group": "P-4m2", "cell": {"a": 5.226, "c": 10.673}, "sites": [["Ba", "2g", 0, 0.5, 0.2509], ["In", "1a", 0, 0, 0], ["Ga", "1b", 0.5, 0.5, 0], ["Ga", "2g", 0, 0.5, 0.6112], ["Sn", "1c", 0.5, 0.5, 0.5], ["Sn", "1d", 0, 0, 0.5], ["Sn", "2g", 0, 0.5, 0.8693]]}}, "notes_on_the_results": {"notes": ["The formation energy is relative to bcc Ba, tetragonal In, α-Ga and grey Sn.", "No moments survive from a start with parallel spins."]}, "run_times": {"relaxation_and_ground_state": ["The learned potential PET-MAD, first guess at the structure, which DFT may not use (10 atoms): 24 s on 4 vCPUs (Intel Xeon).", "r²SCAN single point, 4 runs (10 atoms): from 13 s (128 k-points, light settings) to 30 s (294 k-points) on 4 vCPUs (AMD EPYC), summing to 92 s.", "r²SCAN relaxation (10 atoms, 128 k-points, 5 steps): 31 s on 4 vCPUs (AMD EPYC).", "r²SCAN relaxation (10 atoms, 294 k-points, 5 steps): 17 s on 16 vCPUs (AMD EPYC).", "r²SCAN single point with band energies (10 atoms, 192 k-points, bands at 108 k-points): 18 s on 16 vCPUs (AMD EPYC).", "r²SCAN single point with density of states (10 atoms, 64 k-points, 512-point k-mesh for the density of states): 31 s on 4 vCPUs (AMD EPYC).", "r²SCAN+SOC single point with density of states (10 atoms, 64 k-points, 512-point k-mesh for the density of states): 29 s on 16 vCPUs (AMD EPYC).", "Together these used 29 vCPU-minutes."]}}